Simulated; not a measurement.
{"formula": "Y2TiPt4Al3", "space_group": "P-4m2", "property": "orbital make-up of the electronic states", "method": {"name": "r²SCAN, with Löwdin's projections of the states", "program": "our DFT code", "known_error": "In our tests on 61 crystals, our DFT code and VASP agreed within 0.05 eV on a centre and 1 point on a share nine times in ten, but another choice of orbitals often changes a share by 10 to 60% of itself, and typically moves a centre by 0.1 eV, or by 0.3 for an early metal's d and 0.7 for a metal's p."}, "notes": ["Our DFT code projects the states on free atoms' orbitals, made orthogonal by Löwdin's method, and our own script averages over energy, so counts and shares are approximate.", "A shell's centre is the mean energy of the middle 80% of its filled states, over all its element's atoms, and its marks are the means around their 10% and 90% points. Its count includes its share of the bonds, so a formally empty shell has one too.", "Energies are from the Fermi level, and states are counted down to −12 eV, or −17 for Y 4d, Ti 3d and Al 3p. A shell may have gaps between its marks, so its centre is a mean and needn't be a level. Weight in a distant band can pull a mark far out, and the centre too.", "Densities of states are of both spins, and are converged to about 5%, except beside narrow peaks and in dips. Those at the Fermi level are averaged over about 0.1 eV, so beside a steep edge they take in its tail.", "The rest of the states lies in shells that aren't named, such as most elements' outer s, or in no orbital, as between the atoms. Most metals' empty p shells aren't projected on, so their neighbours' counts and shares take in part of that weight.", "The d shell of Y is wide enough to take in part of the neighbours' states, so its weight in the filled states and at the Fermi level can be too high.", "These states are calculated without spin–orbit coupling, which would split Pt 5d.", "The remaining notes are on the crystal's structure and ground state.", "r²SCAN can give a metal moments that are too large, or that the real one lacks, and can choose the wrong order."], "structure": {"cell": {"a": 4.162, "c": 10.674}, "sites": [["Y", "2g", 0, 0.5, 0.2541], ["Ti", "1a", 0, 0, 0], ["Pt", "1c", 0.5, 0.5, 0.5], ["Pt", "1d", 0, 0, 0.5], ["Pt", "2g", 0, 0.5, 0.8594], ["Al", "1b", 0.5, 0.5, 0], ["Al", "2g", 0, 0.5, 0.6296]], "relaxed_in": "r²SCAN", "starting_structure": "a calculated one from the Alexandria database"}, "values": {"filled_shells": {"Y 4d": {"electrons_per_atom": 2.0, "centre_eV": -2.49, "lower_mark_eV": -6.2, "upper_mark_eV": -0.2}, "Ti 3d": {"electrons_per_atom": 2.8, "centre_eV": -2.06, "lower_mark_eV": -4.9, "upper_mark_eV": -0.2}, "Pt 5d": {"electrons_per_atom": 9.0, "centre_eV": -4.13, "lower_mark_eV": -5.6, "upper_mark_eV": -2.7}, "Al 3p": {"electrons_per_atom": 2.3, "centre_eV": -3.38, "lower_mark_eV": -6.4, "upper_mark_eV": -0.5}}, "states_at_the_fermi_level_per_eV_per_atom": 0.63, "mean_states_per_eV_per_atom_in_ranges_from_the_fermi_level": {"−1.5 to 0 eV": 0.51, "−0.3 to 0 eV": 0.69, "0 to 0.3 eV": 0.68, "0 to 1.5 eV": 0.54}, "shares_at_the_fermi_level_percent": {"Y 4d": 26, "Al 3p": 22, "Ti 3d": 20, "Pt 5d": 19, "the rest": 13}, "states_at_the_fermi_level_per_eV_per_atom_of_its_element": {"Y 4d": 0.82, "Ti 3d": 1.28, "Pt 5d": 0.3, "Al 3p": 0.47}}, "ground_state": {"method": "r²SCAN", "program": "our DFT code", "energy_above_hull_meV_per_atom": 40, "magnetic_order": "antiferromagnetic"}, "notes_on_the_results": {"notes": ["Within 1.5 eV of the Fermi level the density of states, per eV and atom and averaged over about 0.1 eV, is highest (0.74) at +0.50 eV. It stays above half of that from −1.18 to +1.13 eV. Within 1.5 eV of the Fermi level it is lowest (0.33) at +1.25 eV."]}, "run_times": {"this_property": ["Our DFT code, r²SCAN single point with density of states (20 atoms, 243 k-points, 768-point k-mesh for the density of states, spin-polarised): 64 s on 16 vCPUs (AMD EPYC)."]}}